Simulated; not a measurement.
{"formula": "YPd2B2C", "space_group": "I4/mmm", "property": "relaxed structure and formation energy", "method": {"name": "r²SCAN", "program": "dft", "known_error": "On alloys and other crystals with few anions or none in our tests, it missed measured formation enthalpies by 0.05 eV per atom and volumes by 1.5% on average. Its competing phases and elements may have used any of our builds. Put on one zero, their energies agreed within 0.13 meV per atom in nine of ten, but about one magnetic run in fifty ended in another state."}, "notes": ["A learned potential took the relaxation's first steps, and DFT finished it. No distortion of lower symmetry was looked for, except any that an order of spins or orbitals brings, so the crystal may be unstable against one.", "The hull is built from a list of measured and predicted phases of these elements, in the same method. Most of those were relaxed by a learned potential and then loosely by DFT, which in a few left the potential's cell as it was.", "In our tests the cohesive energies of 22 transition metals missed by 0.4 eV per atom on average, and a compound carries its elements' errors in proportion.", "The states at the Fermi level are averaged over about 0.1 eV.", "Our list of phases has no other structure of this formula, so none was compared.", "The relaxed crystal is itself among the listed phases, one from the Materials Project."], "values": {"formation_energy_eV_per_atom": -0.552, "energy_above_hull_meV_per_atom": 64, "cohesive_energy_eV_per_atom": 5.94, "band_gap_eV": 0.0, "states_at_fermi_level_per_eV_per_atom": 0.47, "unenhanced_sommerfeld_coefficient_mJ_per_K2_per_mol_of_atoms": 1.11, "density_g_per_cm3": 7.33, "volume_Å3_per_atom": 12.66, "magnetic_order": "none", "dimensions_of_bonding": 3, "is_polar": false, "nearest_neighbours_Å": {"B–C": 1.47, "Pd–B": 2.24, "Y–C": 2.65}, "neighbours": {"Y": "4 C at 2.65 Å, 8 B at 3.03 Å and 8 Pd at 3.29 Å", "Pd": "4 B at 2.24 Å, 4 Pd at 2.65 Å and 4 Y at 3.29 Å [PdB₄ tetrahedron, angles 107 to 114°]", "B": "1 C at 1.47 Å, 4 Pd at 2.24 Å and 4 Y at 3.03 Å", "C": "2 B at 1.47 Å (180° apart) and 4 Y at 2.65 Å"}, "shortest_distances_of_other_pairs_Å": {"Y–Y": 3.75}, "lowest_mixture_of_other_formulas": [{"formula": "Y2Pd6B", "space_group": "R-3m", "share_of_atoms": 0.5, "formation_energy_eV_per_atom": -0.847, "structure_is_from": "Alexandria"}, {"formula": "YB4", "space_group": "P4/mbm", "share_of_atoms": 0.278, "formation_energy_eV_per_atom": -0.66, "structure_is_from": "the Materials Project"}, {"formula": "C", "share_of_atoms": 0.153}, {"formula": "B4C", "space_group": "Cm", "share_of_atoms": 0.069, "formation_energy_eV_per_atom": -0.127, "structure_is_from": "the Materials Project"}], "energy_above_that_mixture_meV_per_atom": 64}, "measured": ["Measured: band gap 0 eV (a metal, no gap)."], "structure": {"cell": {"a": 3.751, "c": 10.798}, "sites": [["Y", "2a", 0, 0, 0], ["Pd", "4d", 0, 0.5, 0.25], ["B", "4e", 0, 0, 0.3638], ["C", "2b", 0, 0, 0.5]], "relaxed_in": "r²SCAN", "before_relaxation": {"source": "a calculated one from the Materials Cloud three-dimensional crystals database, as copied in the data set Massive Atomic Diversity", "space_group": "I4/mmm", "cell": {"a": 3.728, "c": 10.688}, "sites": [["Y", "2a", 0, 0, 0], ["Pd", "4d", 0, 0.5, 0.25], ["B", "4e", 0, 0, 0.3621], ["C", "2b", 0, 0, 0.5]]}}, "notes_on_the_results": {"notes": ["Through its 4 C, Y shares edges with 4 Y, and corners with 4 Y (Y–C–Y 180°). That count leaves out Pd and B.", "The formation energy is relative to hcp Y (ferromagnetic in r²SCAN, unlike the real metal; the moments lower that metal by about 40 meV per Y atom), fcc Pd (ferromagnetic in r²SCAN, unlike the real metal; the moments lower that metal by about 10 meV per Pd atom), α-rhombohedral B and graphite.", "No lower state came from starting with parallel spins."]}, "run_times": {"relaxation_and_ground_state": ["r²SCAN single point, 5 runs (6 atoms): from 5 s (147 k-points, spin-polarised) to 8 s (400 k-points, spin-polarised, light settings) on 4 vCPUs (AMD EPYC), summing to 30 s.", "r²SCAN relaxation (6 atoms, 512 k-points, 5 steps): 9 s on 4 vCPUs (AMD EPYC).", "r²SCAN relaxation (6 atoms, 1,125 k-points, 5 steps): 7 s on 16 vCPUs (AMD EPYC).", "r²SCAN single point with band energies (6 atoms, 576 k-points, bands at 256 k-points): 13 s on 4 vCPUs (AMD EPYC).", "Together these used 5.3 vCPU-minutes."]}}